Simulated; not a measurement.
{"what": "the O 1s XPS line, atom by atom", "series": ["the O 1s line in this stack, by the atom's bonds and depth, with typical atoms of the commonest and the most unlike bondings", "the O 1s line of O in each bonding at an interface, from that of the amorphous SiO₂ there, by the stack"], "stack": "SiO₂ on the polar faces of 4H-SiC", "model": "The clean cell has 282 atoms and is 11.1 × 11.1 Å in the plane. It repeats 15 Å of 4H-SiC and 11 Å of amorphous SiO₂, with no vacuum. In the plane the 4H-SiC has r²SCAN's lattice constant (a = 3.078 Å). The film is one small, fully bonded network of about 2.2 g/cm³, which stands in for the glass. Interface 1 has 11 Si–O bonds to the film, with one C adatom on three Si. Interface 2 has eight C–Si and three C–O bonds to the film. The cell is one of 48 networks that were annealed by switching bonds under a model of springs, with eight H atoms on chosen sorts of site. The learned potential PET-MAD relaxed the lowest, and r²SCAN chose among eight for a low energy, a clean gap, a small field in the channel and a usual density. The cell was aged until 47 anneals and pushes with PET-MAD proposed nothing that r²SCAN put 0.01 eV lower. r²SCAN then relaxed its atoms and its period. A real interface has many local structures, and this is only one.", "method": "XPS binding energies by ΔSCF in VASP 6.6.1, with plane waves to 420 eV and PAW potentials, in the screened hybrid HSE06, the meta-GGA r²SCAN and the GGA PBEsol, each self-consistent. A binding energy is the total energy with one core electron taken from one atom, less the ground state's, with the atoms held. The valence electrons relax about the hole. The hole is spherical and has no spin, and the other core electrons are frozen, so there are no multiplets, spin–orbit splittings, satellites or widths. The structures were relaxed beforehand in our DFT code's HSE06. The runs have the one k-point (¼, ¼, ¼). The electron leaves the cell, and the hole's periodic images are removed by this study's own solution of Komsa and Pasquarello's model, with the layers' calculated optical permittivities. That leaves a lone hole at its nearest interface, with the thick layer on each side going on for ever, and with any layer of under 8.5 Å between them as it is. No layer has free carriers. The PAW files are C, H, O and Si_GW. VASP's warning from BRMIX comes once, as a charged cell's run starts from neutral atoms' densities, and is harmless there. Where mixing didn't settle, a run went on by direct minimisation, and any error from FEXCP is that first try's.", "known_errors": "Against measurements, this study's HSE06 values (r²SCAN's at metals) were off on average by 0.32 eV (28.4%) in 55 shifts of atoms at interfaces or defects (with the right sign in 50 of the 51 of 0.3 eV or more), 0.33 eV (12.1%) in 16 shifts between layers (with the right sign in 16 of the 16 of 0.3 eV or more) and 0.42 eV (42% of a typical shift of 1 eV) in 38 lines counted from another element's or from a metal's Fermi level. Our marks are 25% with nine right signs in ten for each of the first two groups, and 0.5 eV for the third. By those, the first misses. Without GeO₂'s values, whose miss led us to change Ge's PAW file, the first group was 0.29 eV (26.6%) off, and the first misses. 49 more measured values have no calculated one. A measured peak's assignment to a bonding is itself often inferred, and some were measured on another shell, as Ga's and Ge's 3d. Of the shifts in the first two groups, O's 12 were 0.50 eV (32.1%) off. As a test of the frozen core, HSE06's shifts between gas molecules were set against all-electron ΔSCF in PySCF: O 1s was, on average over 15 shifts, 0.02 eV (1%) off. In r²SCAN, a cell of twice the area moved six shifts in three clean stacks by up to 0.04 eV (4% of a shift of 1 eV), and a 4 × 4 mesh of k-points by up to 0.01. A shift between two layers includes this model's interface dipole. Its error can only be judged from the band offsets, which have the functional's own error too. In our DFT code's HSE06 its barrier for holes from 4H-SiC into amorphous SiO₂, at its (0001) face, is 0.64 eV (23%) under the median of 4 laboratories' measurements, which span 1.1 eV.", "conventions": "A shift is positive where the binding energy is higher, and counts from a layer's mean line in the clean stack: O 1s from that of the amorphous SiO₂. A mean line is that of the layer's regular inner atoms, with their mean initial state and the mean screening of up to three of them. A shift's initial-state part is that of the core's Kohn–Sham level in the ground state, and its final-state part is the rest, which comes from how the hole is screened. Each binding energy is calculated as a difference from the same line in a gas, and put on an absolute scale by the measured O 1s at 539.9 eV in H₂O (as given in Huang, J. Chem. Theory Comput., 20, 7990, 2024). A shift uses no measured value. The valence edge of 4H-SiC is its bulk's, at the layer's middle in the clean stack, in each functional's own bands, and a crystal's includes spin–orbit coupling. Its distance from this cell's last filled level is our DFT code's, with r²SCAN's for PBEsol. A measurement from the Fermi level is higher by that level's height over the edge. An IAO charge is an atom's charge in our DFT code's intrinsic atomic orbitals, in HSE06, without the hole. Atoms keep their numbers in the clean stack. A depth counts from the plane that divides two layers, which an interface's own atoms can lie on either side of. Interface 1 is the Si face, (0001), of 4H-SiC under SiO₂. Interface 2 is the C face, (000-1), of 4H-SiC under SiO₂.", "mean_lines": [{"line": "O 1s", "layer": "amorphous SiO₂", "inner_atoms": 29, "of_which_a_hole_counts_in_the_mean": 3, "shift_eV": "the zero", "O 1s binding energy from the valence edge of 4H-SiC, eV": {"HSE06": 530.75, "r²SCAN": 531.24, "PBEsol": 531.48}, "standard_deviation_of_their_initial_state_shifts_in_PBEsol_eV": 0.14, "slope_of_the_layer's_initial_state_shifts_along_z_in_PBEsol_eV_per_nm": 0.25, "part of the line that is screening by the other layers, in the continuum model, eV": -0.17}], "atoms_with_a_hole": [{"atom": "O253", "place": "0.9 Å into the amorphous SiO₂ from interface 1", "bonds_angstrom": {"Si215": 1.6, "Si169": 1.62}, "bond_angles_degrees": [166], "iao_charge": -0.91, "O 1s shift, eV": {"HSE06": -0.59, "r²SCAN": -0.57, "PBEsol": -0.61}, "parts_of_PBEsol's_shift_eV": {"initial_state": -0.04, "final_state": -0.57}}, {"atom": "O190", "place": "3.3 Å into the amorphous SiO₂ from interface 1", "bonds_angstrom": {"H191": 0.965, "Si200": 1.597}, "bond_angles_degrees": [120], "iao_charge": -0.85, "O 1s shift, eV": {"HSE06": -0.44, "r²SCAN": -0.43, "PBEsol": -0.49}, "parts_of_PBEsol's_shift_eV": {"initial_state": -0.69, "final_state": 0.2}}, {"atom": "O274", "place": "4.7 Å into the amorphous SiO₂ from interface 1", "bonds_angstrom": {"Si199": 1.595, "Si188": 1.61}, "bond_angles_degrees": [153], "iao_charge": -0.92, "O 1s shift, eV": {"HSE06": -0.27, "r²SCAN": -0.24, "PBEsol": -0.27}, "parts_of_PBEsol's_shift_eV": {"initial_state": -0.25, "final_state": -0.02}}, {"atom": "O239", "place": "5.5 Å into the amorphous SiO₂ from interface 1", "bonds_angstrom": {"Si197": 1.633, "Si217": 1.636}, "bond_angles_degrees": [148], "iao_charge": -0.92, "O 1s shift, eV": {"HSE06": 0.11, "r²SCAN": 0.12, "PBEsol": 0.1}, "parts_of_PBEsol's_shift_eV": {"initial_state": 0.18, "final_state": -0.08}}, {"atom": "O268", "place": "5.6 Å into the amorphous SiO₂ from interface 1", "bonds_angstrom": {"Si207": 1.602, "Si202": 1.61}, "bond_angles_degrees": [144], "iao_charge": -0.93, "O 1s shift, eV": {"HSE06": 0.01, "r²SCAN": 0.01, "PBEsol": 0.03}, "parts_of_PBEsol's_shift_eV": {"initial_state": -0.07, "final_state": 0.1}}, {"atom": "O271", "place": "0.6 Å into the amorphous SiO₂ from interface 2", "bonds_angstrom": {"C14": 1.445, "Si214": 1.624}, "bond_angles_degrees": [126], "iao_charge": -0.67, "O 1s shift, eV": {"HSE06": -0.36, "r²SCAN": -0.39, "PBEsol": -0.33}, "parts_of_PBEsol's_shift_eV": {"initial_state": 0.62, "final_state": -0.95}}], "agreement_of_the_functionals_on_those_shifts": {"margin": 0.1, "all methods": {"on_each_atom's_sign": {"agree": 4, "disagree": 0, "too_close_to_tell": 2}, "on_each_pair's_order": {"agree": 12, "disagree": 0, "too_close_to_tell": 3}}, "r²SCAN against HSE06": {"on_each_atom's_sign": {"agree": 5, "disagree": 0, "too_close_to_tell": 1}, "on_each_pair's_order": {"agree": 12, "disagree": 0, "too_close_to_tell": 3}, "mean_difference": 0.00667, "mean_absolute_difference_as_percent_of_the_mean_size": 5.6, "mean_absolute_difference_in_changes_between_atoms_as_percent_of_their_mean_size": 7.3}, "PBEsol against HSE06": {"on_each_atom's_sign": {"agree": 4, "disagree": 0, "too_close_to_tell": 2}, "on_each_pair's_order": {"agree": 12, "disagree": 0, "too_close_to_tell": 3}, "mean_difference": -0.005, "mean_absolute_difference_as_percent_of_the_mean_size": 7.3, "mean_absolute_difference_in_changes_between_atoms_as_percent_of_their_mean_size": 10.7}}, "PBEsol's initial-state shifts of all the O atoms, with no hole": [{"layer": "amorphous SiO₂", "bonded_to": "one C and one Si", "atoms": 3, "mean_eV": 0.67, "range_eV": [0.62, 0.73]}, {"layer": "amorphous SiO₂", "bonded_to": "one H and one Si", "atoms": 1, "mean_eV": -0.69}, {"layer": "amorphous SiO₂", "bonded_to": "two Si", "atoms": 59, "mean_eV": 0.06, "range_eV": [-0.27, 0.53]}], "median minutes for one hole on 32 CPUs, with each functional starting from the last one's orbitals": {"PBEsol": 2.9, "r²SCAN": 3.7, "HSE06": 18.5}, "run_times": ["single points of the ground state in VASP, in PBEsol, then r²SCAN, then HSE06 (282 atoms): 1,246 s on 32 vCPUs (Intel Xeon).", "single points with a core hole in VASP, in PBEsol, then r²SCAN, then HSE06, 6 runs (282 atoms): 1,323 to 1,849 s each on 32 vCPUs (AMD EPYC, Intel Xeon)."]}